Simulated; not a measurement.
{"formula": "K3NaMn2Cl9", "space_group": "P-3m1", "property": "plasma frequency and Fermi velocity", "method": {"name": "r²SCAN+U+rVV10 (U = 1.7 eV on Mn)", "program": "The DFT code and BoltzTraP2 26.3.1", "known_error": "In our tests on 28 metals, its plasma frequencies missed the measured ones by 13% in the median and were mostly too high, most of all in the magnets Fe and FeSn, at 1.7 and 2.6 times the measured."}, "notes": ["BoltzTraP2 interpolated the bands from 181 irreducible k-points. The sums over the Fermi surface are at 300 K, without spin–orbit coupling. The plasma frequency is Drude's, unscreened. All electrons are taken to have one mean free path λ, which isn't calculated. Correlations that make electrons heavier are left out.", "These figures depend on the U, and this method can leave a real Mott insulator metallic.", "These are the figures of the magnetic order that is given, and can change much with that order.", "The remaining notes are on the crystal's structure and ground state.", "r²SCAN+U+rVV10 can choose the wrong magnetic order, or give one to a crystal that really has none."], "caution": "The crystal's structure or ground state is in some doubt; see the notes after the results.", "structure": {"cell": {"a": 7.042, "c": 8.731}, "sites": [["K", "1a", 0, 0, 0], ["K", "2d", "1/3", "2/3", 0.3476], ["Na", "1b", 0, 0, 0.5], ["Mn", "2d", "1/3", "2/3", 0.8341], ["Cl", "3e", 0.5, 0, 0], ["Cl", "6i", 0.1713, 0.8287, 0.6815]], "relaxed_in": "r²SCAN+U+rVV10 (U = 1.7 eV on Mn)", "starting_structure": "a calculated one from the Alexandria database"}, "values": {"plasma_frequency_eV": 0.84, "rms_fermi_velocity_1e5_m_per_s": 2.32, "resistivity_times_mean_free_path_1e-16_ohm_m2": 166, "lowest_plasma_frequency_eV": 0.5, "highest_plasma_frequency_eV": 0.97, "resistivity_times_mean_free_path_along_best_axis_1e-16_ohm_m2": 129, "resistivity_times_mean_free_path_along_worst_axis_1e-16_ohm_m2": 388, "spin_polarisation_of_current_percent": 100}, "ground_state": {"method": "r²SCAN+U+rVV10", "program": "dft", "energy_above_hull_meV_per_atom": 32, "magnetic_order": "ferromagnetic", "kind_of_order_is_decided_in_this_method": false}, "notes_on_the_results": {"notes": ["The plasma frequency is 0.97 eV in the ab plane and 0.50 along c, with a root mean square of 0.84.", "The resistivity times λ is 129 × 10⁻¹⁶ Ω m² in the ab plane and 388 along c, with a harmonic mean of 166.", "The mean plasma frequency is 0.84 eV for the majority spin and 0.00 eV for the minority spin, which add in squares. In these sums the two spins have 0.13 and 0.00 states per eV and atom. With one relaxation time, the current's spin polarisation is 100%, in favour of the majority spin.", "The remaining notes are on the crystal's structure and ground state.", "The magnetic order is undecided, since the lowest states are too close to rank with confidence.", "The Mn ions lie on a symmetry axis and, by a rough count from the net moment, may have their d level partly filled, and no run started from a Jahn–Teller distortion that alternates from ion to ion. So r²SCAN+U+rVV10 could have missed a gap that needs such a distortion, or an order of the orbitals or charges.", "The ground state's Fermi level lies about 0.2 eV below a gap of about 3.1 eV, with 1 hole between them for every 15 atoms.", "The crystal comes out as a metal with its U, which suits insulators: a U favours moments, and an order of charges or orbitals that would open a gap can be missed."]}, "run_times": {"this_property": ["r²SCAN+U+rVV10 single point with band energies, 5 runs (15 atoms, 288 k-points, spin-polarised): from 21 s (bands at 38 k-points) to 81 s (bands at 320 k-points) on 16 vCPUs, summing to 4.0 min.", "BoltzTraP2, band interpolation and Boltzmann transport, 3 runs (15 atoms): from 3 s (3 bands, 38 irreducible k-points) to 3 s (3 bands, 181 irreducible k-points) on 4 vCPUs (AMD EPYC), summing to 9 s.", "Together these used 65 vCPU-minutes."]}}